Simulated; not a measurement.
{"formula": "CaYRh", "space_group": "I4mm", "property": "magnetic moments under pressure", "method": {"name": "r²SCAN+rVV10, from cells of slightly less and more volume with the shape and atoms relaxed, at 0 K", "program": "dft", "known_error": "In our tests of r²SCAN on three strongly magnetic metals, the net moment's fall with pressure was within 12% of the measured one in two of them, but three times too small in YFe₂, and in 29 crystals whose d ln m/d ln V was 1 or more, another meta-GGA found no magnetic order in half, and typically differed by a factor of two in the rest."}, "notes": ["Its molecules, chains or layers are only weakly bound to one another, so the modulus, and any slope per GPa, is rough."], "caution": "The crystal's structure or ground state is in some doubt; see the notes after the results.", "values": {"log_moment_slope_with_log_volume": -1.56, "hydrostatic_bulk_modulus_GPa": 47.6}, "structure": {"cell": {"a": 3.416, "c": 13.204}, "sites": [["Ca", "2a", 0, 0, 0], ["Y", "2a", 0, 0, 0.2543], ["Rh", "2a", 0, 0, 0.6406]], "relaxed_in": "r²SCAN+rVV10", "starting_structure": "a calculated one from the Alexandria database"}, "ground_state": {"method": "r²SCAN+rVV10", "program": "dft", "energy_above_hull_meV_per_atom": 124, "magnetic_order": "ferromagnetic", "kind_of_order_is_decided_in_this_method": false}, "notes_on_the_results": {"notes": ["With 2% less and more volume (steps of 0.02 in ln V), and the shape and atoms relaxed, in the same magnetic order, the pressure changes by +1.00 and −0.91 GPa, which is a bulk modulus of 47.6 GPa. Each 1% of volume changes a by 0.26% and c by 0.48%.", "The integral of the spin density's size, which is 0.14 μB per atom, changes by +2.76% when squeezed and by −3.48% when stretched, so d ln m/d ln V is −1.56. The net moment changes by 0.000 and −0.001 μB per formula unit.", "The remaining notes are on the crystal's structure and ground state.", "The magnetic order is undecided, since the lowest states are too close to rank with confidence. DFT often gives a metal weak moments that the real one lacks, so this one's may not be real."]}, "run_times": {"this_property": ["r²SCAN+rVV10 relaxation in a fixed cell, 7 runs (3 atoms, 3,087 k-points, spin-polarised): from 29 s (1 step) to 48 s (3 steps) on 16 vCPUs (Intel Xeon), summing to 4.3 min."]}}